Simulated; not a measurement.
{"formula": "YTiO3", "space_group": "Pnma", "property": "the optical frequencies, with the atoms that move in each", "method": {"name": "lattice dynamics at Γ, starting from the crystal as relaxed in rev-vdW-DF2", "program": "VASP 6.6.1", "run_in": "rev-vdW-DF2", "as_run": ["VASP calculated the vibrations at Γ from displacements in rev-vdW-DF2, for the relaxed crystal, in its magnetic order."], "in_general": "The harmonic frequencies at the zone centre of the primitive cell are calculated in the ground state's own method and magnetic order, for a metal or an insulator. They leave out the longitudinal shift, anharmonicity and the rest of the zone, so they can't show that a crystal is stable. Against 15 or more crystals' measurements, r²SCAN's and HSE06's highest frequency was typically 2 or 3% off, more if soft. Our DFT code gives the force constants, or VASP the forces on displaced atoms, from which our own scripts take them. The scripts impose the crystal's symmetry and the acoustic sum rule, and find the modes.", "caveats": ["The ground state's runs didn't search the filling of the open d or f shell, so a state of lower energy, perhaps with a gap, may have been missed."]}, "notes": ["VASP calculated the vibrations at Γ from displacements in rev-vdW-DF2, for the relaxed crystal, in its magnetic order."], "structure": {"cell": {"a": 5.683, "b": 7.622, "c": 5.305}, "sites": [["Y", "4c", 0.0721, 0.25, 0.4796], ["Ti", "4a", 0, 0, 0], ["O", "4c", 0.4547, 0.25, 0.6201], ["O", "8d", 0.1973, 0.5573, 0.6892]], "relaxed_in": "rev-vdW-DF2", "starting_structure": "a measured one from the Crystallography Open Database"}, "values": {"lowest_optical_vibration_at_Γ_in_cm⁻¹": 93, "highest_vibration_at_Γ_without_the_longitudinal_shift_in_cm⁻¹": 532}, "notes_on_the_results": {"notes": ["Optical vibrations at Γ in cm⁻¹, each with the element that has the largest share of its kinetic energy: 93 (67% Y), 131 (92% Y), 132 (75% Y), 141 (93% Y), 146 (73% Y), 146 (70% Y), 154 (93% Y), 162 (52% O), 163 (79% Y), 166 (40% Ti), 187 (73% Ti), 190 (44% Y), 203 (96% Y), 221 (37% Y), 225 (86% Ti), 241 (69% Ti), 250 (78% O), 265 (78% O), 271 (62% O), 278 (89% O), 285 (51% O), 298 (77% Ti), 303 (96% O), 307 (93% O), 310 (99% O), 312 (71% O), 319 (67% Ti), 328 (65% Ti), 332 (93% O), 335 (95% O), 336 (59% O), 345 (68% Ti), 349 (70% Ti), 352 (55% O), 354 (70% O), 383 (84% O), 395 (99% O), 396 (74% Ti), 417 (100% O), 422 (89% O), 422 (97% O), 448 (100% O), 457 (100% O), 460 (99% O), 470 (88% O), 477 (100% O), 480 (90% O), 482 (100% O), 486 (97% O), 489 (81% O), 506 (99% O), 507 (92% O), 508 (86% O), 514 (93% O), 516 (92% O), 522 (100% O), 532 (99% O).", "Each element's frequency in cm⁻¹, if one of its atoms moved in every primitive cell, all in step, with the other atoms held, as a root mean square over sites and directions: Y 183, Ti 300 and O 399. The root mean square of all the frequencies at Γ, with the three acoustic ones as zero, is 346 cm⁻¹."]}, "run_times": {"this_calculation": ["VASP, rev-vdW-DF2 forces in one displaced cell for Γ phonons, 20 runs (20 atoms, 392 k-points, spin-polarised): 45 min to 1.9 h each on 16 vCPUs, summing to 27 h."]}}